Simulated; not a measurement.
{"formula": "Cu4Si", "space_group": "I4/m", "property": "plasma frequency and Fermi velocity", "method": {"name": "r²SCAN", "program": "The DFT code and BoltzTraP2 26.3.1", "known_error": "In our tests on 28 metals, its plasma frequencies missed the measured ones by 13% in the median and were mostly too high, most of all in the magnets Fe and FeSn, at 1.7 and 2.6 times the measured."}, "notes": ["BoltzTraP2 interpolated the bands from 12435 irreducible k-points. The sums over the Fermi surface are at 300 K, without spin–orbit coupling. The plasma frequency is Drude's, unscreened. All electrons are taken to have one mean free path λ, which isn't calculated. Correlations that make electrons heavier are left out."], "structure": {"cell": {"a": 5.626, "c": 3.653}, "sites": [["Cu", "8h", 0.1988, 0.3923, 0], ["Si", "2a", 0, 0, 0]], "relaxed_in": "r²SCAN", "starting_structure": "a calculated one from the Alexandria database"}, "values": {"plasma_frequency_eV": 7.4, "rms_fermi_velocity_1e5_m_per_s": 9.64, "resistivity_times_mean_free_path_1e-16_ohm_m2": 9.09, "lowest_plasma_frequency_eV": 7.21, "highest_plasma_frequency_eV": 7.49, "resistivity_times_mean_free_path_along_best_axis_1e-16_ohm_m2": 8.98, "resistivity_times_mean_free_path_along_worst_axis_1e-16_ohm_m2": 9.31}, "ground_state": {"method": "r²SCAN", "program": "dft", "energy_above_hull_meV_per_atom": 32, "magnetic_order": "none"}, "notes_on_the_results": {"notes": ["The plasma frequency is 7.49 eV in the ab plane and 7.21 along c, with a root mean square of 7.40.", "The resistivity times λ is 8.98 × 10⁻¹⁶ Ω m² in the ab plane and 9.31 along c, with a harmonic mean of 9.09.", "The remaining notes are on the crystal's structure and ground state.", "The crystal lies 32 meV per atom above another structure of this formula, one from our own calculations in space group P2_13."]}, "run_times": {"this_property": ["r²SCAN single point with band energies, 6 runs (5 atoms, 768 k-points): from 8 s (bands at 320 k-points) to 12 s (bands at 537 k-points) on 4 vCPUs (AMD EPYC), summing to 59 s.", "r²SCAN single point with band energies, 12 runs (5 atoms, 768 k-points): from 7 s (bands at 1,554 k-points) to 13 s (bands at 1,374 k-points) on 16 vCPUs (AMD EPYC), summing to 1.9 min.", "BoltzTraP2, band interpolation and Boltzmann transport, 3 runs (5 atoms, 4 bands): from 10 s (168 irreducible k-points) to 11 s (1,272 irreducible k-points) on 4 vCPUs (Intel Xeon), summing to 31 s.", "BoltzTraP2, band interpolation and Boltzmann transport, 2 runs (5 atoms, 4 bands): 45 s (4,122 irreducible k-points) and 8.2 min (12,435 irreducible k-points) on 32 vCPUs.", "Together these used 5.4 vCPU-hours."]}}